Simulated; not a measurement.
{"film": "Ni", "face": "Ni(111)", "precursor": "NiCp2", "co_reactants": ["O2", "CH3OH"], "abbreviations": {"CpH": "cyclopentadiene, C5H6", "Cp": "cyclopentadienyl, C5H5"}, "about": "A calculated cycle of thermal atomic layer deposition (ALD), in growth on one face of the film itself, so it says nothing of nucleation on another material. Its values are calculated, and use a measurement only where they say so. The precursor and the process may never have been tried, and volatility wasn't calculated. * marks an adsorbed species, (g) a gas and (s) a solid. Formulas show which atoms are joined, and no multiple bonds.", "caveat": "In rev-vdW-DF2's tests of this slab with Cl, CO and an adatom, a finer k-mesh than the energies' moved an energy of adsorption by up to 0.01 eV (0.8%), a wider cell (where the site was the same) by 0.007 eV (0.4%), and more held layers by 0.01 eV (0.6%), where the percentages are of those energies' mean size. r²SCAN+rVV10 makes the clean slab a stronger magnet than rev-vdW-DF2 does (0.81 μB an atom against 0.65), and can stand apart on it: counted from CH₄ and H₂, it puts a C atom 0.48 eV higher, against at most 0.13 on the pure metals without spin.", "series": ["Thermal ALD on Ni(111) with O2 and then CH3OH, in which the metal's precursor changes", "Thermal ALD on Ni(111) from NiCp2, in which the co-reactant changes", "Thermal ALD from NiCp2 and O2 and then CH3OH, in which the film or its face changes"], "conditions": "NiCp2 at 10 Pa for 2 s, then O2 at 100 Pa for 10 s, then CH3OH at 100 Pa for 10 s, each followed by 5 s in vacuum.", "method": {"slab": "The slab was cut from the crystal at rev-vdW-DF2's lattice (a = 3.497 Å), and is 6.1 Å thick, with its lowest 50% of atoms held. It's a magnet in rev-vdW-DF2, with up to 0.7 μB on an atom, and the learned potentials that proposed its structures take no spin.", "dft": "Plane-wave PAW DFT in our DFT code. Each adsorbed fragment and each step was calculated alone on a slab about 11 to 14 Å wide. Learned potentials proposed poses and paths, and rev-vdW-DF2 gave the structures and the adsorbates' harmonic vibrations. r²SCAN+rVV10, optB88-vdW and RPBE are single points on those. optB88-vdW is close kin to rev-vdW-DF2, so their agreement shows little. RPBE has no dispersion, and can leave a molecule unbound on those structures, which acts as a false barrier to its landing, so its kinetics means little for bulky precursors.", "network": "The steps were listed by rule: the loss of each ligand, the scissions of small fragments, chosen transfers of H and of ligands, and the ways to volatile products. A step outside that list may be faster. A metal complex or silane that any of our cycles doses is taken only in the pose in which it lands, even where a step makes it on the face. Some have a form that is lower by 0.2 to about 2 eV, so such a step can be far too slow. A larger ligand breaks down only by the one or two routes that a rough search with the learned potential PET-MAD found easiest, and takes H in one order. That choice matters: for one Ru precursor, adding other cycles' carbon fragments cut the growth 7 to 600 times, and the precursor's own deposition thousands of times.", "rates": "Harmonic transition-state theory, on the adsorbates' own modes less a saddle's lowest, with those under 50 cm⁻¹ raised to that, and ideal gases with their full entropy. There's no tunnelling, and equivalent paths count once. Diffusion and a molecule's landing in its adsorbed state are assumed to have no barrier. An atom joins or leaves a solid, with no barrier, as a bare adatom. On a flat face a lone one usually lies well above the solid, so the last ligand may leave more easily at a real step or island. A metal atom can also do so with one of the face's O, as at a kink, and in a further run with one halogen. Either can give etching, which may or may not be real. Where DFT's layers of a compound film's own elements, or of Al or Zn, gather into islands, atoms also pass straight between those and the solids, which can speed etching as well as growth, though a step's values are a lone adatom's. Other atoms first have to leave theirs.", "simulation": "Our own mean-field rate equations, with 15 sites a nm² and nothing fitted to measurements, ran from the clean face for up to 100 cycles. Residues can go on building up for thousands, so even a growth that isn't marked as still changing may later fall, or stop. By-products never return, one with a metal, Si or B but no C or H leaves no faster than its vapour pressure in that functional allows (where it isn't also a reactant, and the calculated solids and 100 Pa of O2 can make it up; RPBE's is often many powers of ten above the others', and can give false etching), and the face keeps its structure. In a cycle, residues stay on top and block the face, and a solid that their chemical potentials favour is only noted. The precursor was also run by itself, on the steps that all its cycles on this face share, and once more with its metal's carbides, nitrides, oxides and phosphides free to grow and one atomic layer of the film within reach. Any carbon of its own can also become graphite, with no barrier, in a third such run, and in no other. In those three its own O, and its N except on a nitride, are crowded as its other fragments are. No other solid has a surface of its own, so the model can miss the growth of an oxide that ends a real window. The cycles ended sooner only where they repeated exactly, or were very slow to integrate. Any others are marked as still changing if their deposit varied by over 5% plus 0.005 atoms a nm² in the last 30, unless they swing. A swing's mean can depend on the time steps. Bare foreign adatoms that are under 1e-20 a site name no solid, unless the face also holds islands of them, or bare carbon chains.", "crowding": "A fragment's binding weakens as in DFT's layers of it, or of one with the same two or more atoms other than H, and steeply beyond the densest, which a small cell can make too sharp for a large ligand. Any other, and NH3, is raised by the layer's spreading pressure times its van der Waals footprint, and if it's volatile by at most its binding. Any attraction in DFT's layers is left out, unless single atoms gather into islands. A gas with a calculated vapour pressure counts as volatile above 1e-4 Pa, a sharp switch that can itself start or stop the growth. Only this cycle's own layers lend their curves, so another cycle on this face may crowd the same fragment differently. A molecule that may lie on top of the layer takes almost no room, so one that evaporates slowly can pile up past a layer. A metal complex's saddle is raised as its reactants are, and any other by the mean of its two sides. There are no hydrogen bonds between unlike species, so NH3 and H2O are hindered too much. In 5678 of our rev-vdW-DF2 calculations of a fragment or a saddle in a layer of another, made after this rule was chosen, the mean rise was 0.52 eV, and 0.80 eV by this rule, whose mean error was 0.50 eV (77% of the rises' mean size). 40% of those layers were of O, CO, Cl or F, and 75% on pure metals. A full layer can jam, since a step's products need their whole size in it, which can give a false lack of growth. Growth can be very sensitive to those sizes: making one residue 7% smaller cut one cycle's a hundredfold, and giving fragments that differ only in H their own sizes, in place of one, moved some onsets by over 200 K, in several functionals alike. The model also assumes that H crowds only H, that bare metal atoms crowd only each other, that a co-reactant's own O, N, halogen, Si, B, Al or Zn species crowd only each other (but for O beside a halide or oxide precursor), and that all the rest crowd each other. In DFT's layers those groups do crowd each other. The assumption stands in for a real layer's defects and for reactions on top of it, so the groups' amounts can add up to more than a real face holds. One further run has a single group. Where a layer was calculated in two cells, and its lone fragment binds more strongly in the wider one than in the narrower, that gain is left out, as is any smaller repulsion."}, "checks_against_measurements": ["This model missed our pass mark against published processes (70% of each outcome right, and temperatures within 50 K, better than guessing their median and 75% in order). So did an earlier version, whose cases guided its changes. It ran at its own doses, on flat faces, and is fitted to no case, but wasn't built blind to any. Growth counted, self-limited or not, at any temperature that the paper tried, unless one foreign solid stayed favoured. The figures are rev-vdW-DF2's. Its new cases are too few for a pass. Of 6 processes that grew the metal, it grew it in 3, but all of those are just old cases with one more dose. In 6 that grew an oxide or a nitride, it grew no metal, but nothing else either. For 7 precursors, its temperatures of decomposition were a mean 219 K from the published ones (42% of the absolute temperature; +162 K with its sign), or 120 K (23%; +40 K) if their carbon can become graphite, against 85 K for guessing their median. Many of the published ones are only upper bounds, and one is disputed. On the old cases, which are no test of the changes, it grew the metal in 19 of the 24 that did (RPBE in 4, and rev-vdW-DF2 in 2 if every adsorbate crowds every other), and wrongly in 3 of the 11 that didn't. It was off by 78 K (16%; +58 K) in 18 lowest reported temperatures of growth, against 47 K for guessing, and by 267 K (50%; +255 K) in 8 of decomposition, or 126 K (24%; +37 K) with graphite, against 86 K. Temperatures outside 50 to 650 °C count as those ends, and without graphite 9 of the 15 precursors didn't decompose below 650 °C. Most of the processes that grew the metal burn the ligands of Ru, Rh or Ir, and none confirms the model's growth from a chloride, or of a silicide or an aluminide.", "The model also missed our pass mark on published processes for Co, Cu, Ni, Pt, W and four nitrides, with no silicide or aluminide among them. They were listed beforehand, but the model was then changed after runs on closely related cycles, and a few weren't calculated. In rev-vdW-DF2 it grew the metal in 13 of 15 that did (7 if every adsorbate crowds every other, and 4 in RPBE), though two of those were only a Cu precursor's own decomposition. The count stayed at 13 until more of nitrogen's steps were added, which made it 14, but that came after these results had been seen, so the gain is no test. It grew the metal in just 2 of 12 more that had been set aside as poorer tests. It grew a conducting nitride in 2 of 10 that did, and only from 450 °C. Of 28 that gave an oxide, another nitride or nothing, it wrongly grew the conductor in 11 (4 with that crowding), and nothing in 14. With O₂ or O₃ as the only co-reactant, all 12 processes of Co, Cu, Ni and W really gave oxides, but it gave the metal in 7. It was off by a mean 122 K (23% of the absolute temperature; +89 K with its sign) in 11 lowest reported temperatures of growth, most of all on the nitrides, against 79 K for guessing their median. In 11 temperatures of decomposition, many only bounds and none on Cu or Ni, it was off by 264 K (51%; +264 K), or 135 K (26%; +84 K) with graphite, against 66 K. Those figures count as 650 °C the 2 that didn't grow below that, and the 7 that didn't decompose (1 with graphite).", "Against the tabulated enthalpies of 26 whole reactions of 12 precursors (halides, carbonyls and RuO₄), for each molecule of precursor, the mean absolute error was 1.57 eV (47% of the mean size) in rev-vdW-DF2, 1.59 (47%) in r²SCAN+rVV10, 1.94 (57%) in optB88-vdW and 1.76 (52%) in RPBE. Every one was too far uphill in every method, so the methods' spread doesn't show this error. VASP repeated three of them in all but RPBE, and was a further 0.05 to 0.36 eV uphill (2% to 13% of the error). In rev-vdW-DF2, 93 differences between them of over 0.3 eV (5.1 on average) were 15% off, and 95% had the right sign. So rev-vdW-DF2 missed our pass mark (0.5 eV and 15%). For 3 that burn two precursors' ligands, the mean absolute error was 5.53 eV (8.9% of the mean size) in rev-vdW-DF2, 4.46 (7.1%) in r²SCAN+rVV10, 5.67 (9.1%) in optB88-vdW and 4.88 (7.8%) in RPBE. So rev-vdW-DF2 missed our pass mark (the same).", "Against 15 barriers of small molecules on Ru, Rh, Ir and NiAl, derived from measurements (three are those of functionals that match molecular beams, one of them RPBE), the mean absolute error was 0.41 eV (46% of the mean size) in rev-vdW-DF2, 0.50 (55%) in r²SCAN+rVV10, 0.35 (39%) in optB88-vdW and 0.16 (18%) in RPBE. On average rev-vdW-DF2 put the 7 from the gas 0.56 eV (77%) too low, the 5 splittings on the surface 0.29 eV (31%) too low and the 3 recombinations 0.28 eV (22%) too high. In rev-vdW-DF2, 29 differences between them of over 0.2 eV (0.87 on average) were 58% off, and 86% had the right sign. So rev-vdW-DF2 missed our pass mark (0.2 eV and 25%, with differences under 50% off and 85% right in sign). RPBE met it. Trends between faces are barely tested. No measured case had a halogen, a precursor or a large ligand, or was on Mo or a silicide.", "Against 9 binding energies of H, O and small molecules on Ru, Rh and Ir, derived from measurements, the mean absolute error was 0.33 eV (29% of the mean size) in rev-vdW-DF2, 0.49 (43%) in r²SCAN+rVV10, 0.33 (29%) in optB88-vdW and 0.29 (25%) in RPBE. In rev-vdW-DF2, all of them were too strong. RPBE's error is mostly that of NH₃ and two alkanes, which it binds too weakly or not at all. In rev-vdW-DF2, 7 differences between them of over 0.2 eV (0.61 on average) were 25% off, and 100% had the right sign. So rev-vdW-DF2 missed our pass mark (0.2 eV and 25%, with differences under 50% off and 85% right in sign). Trends between faces are barely tested. No measured case had a halogen, a precursor or a large ligand, or was on Mo or a compound."], "this_network": {"fragments": 81, "steps": {"with a saddle": 137, "with no saddle on their lowest proposed path": 1, "with an estimated top": 4}, "layers": 12}, "how_steps_are_given": "Each functional's list is the reaction energy and the barrier (electronic, in eV), and log10 of the rate constant per second at 200, 300 and 400 °C. All are for the bare face, and count from reactants that lie apart, so crowding changes them. A rate is the constant times each reactant's coverage, and a landing's is for one site at its dose's pressure. The bonds and the prefactor are rev-vdW-DF2's, and the prefactor goes with the electronic barrier at 300 °C. The lists of fastest steps rank only scissions, chosen transfers and desorption, and not additions or most other reverse steps, which may be faster.", "cycle": {"simulation": "rev-vdW-DF2's at 325 °C", "outcome": "self-limited growth", "its last cycle's balance for each Ni atom, to two figures, without traces but with side reactions, which an endless supply of gas can make huge": "NiCp2(g) + 62 CH3OH(g) + 14 O2(g) → Ni(s) + 14 CO2(g) + 1.6 HCHO(g) + 56 CO(g) + 120 H2(g) + 3.1 H2O(g)", "route": "One closed route along that cycle's net flows, for one unit of Ni. Others run beside it, so its net reaction needn't be the balance. On balance this route takes up no CH3OH.", "net": {"reaction": "NiCp2(g) + 10 O2(g) → Ni(s) + 10 CO2(g) + 5 H2(g)", "electronic energy, and free energy at 200, 300 and 400 °C with each gas at 1 bar, in eV": {"rev-vdW-DF2": [-41.59, -44.02, -44.41, -44.82], "r²SCAN+rVV10": [-40.5, -42.93, -43.32, -43.74], "optB88-vdW": [-41.85, -44.28, -44.67, -45.09], "RPBE": [-40.98, -43.41, -43.8, -44.22]}, "agreement": "The functionals agree on the sign at 300 °C, where they differ by up to 1.35 eV, or 3% of its mean size.", "by_other_methods": {"about": "Enthalpy at 298 K, partly from measurement. The gases and the solid's free atoms are in each method, in Gaussians, with rev-vdW-DF2's vibrations. The atoms condense by their elements' measured enthalpies of sublimation (CRC Handbook, 2000), and a compound forms from its elements in rev-vdW-DF2. It has no spin–orbit coupling, whose lowering of a heavy atom would put deposition further downhill. No rate or simulation uses it. Against the tabulated enthalpies of 12 reductions of gaseous halides and oxides by H₂, the mean absolute error was 0.46 eV (20% of the mean size) in ωB97M-V, 0.55 (23%) in ωB97M(2) and 0.35 (15%) in CCSD(T). So ωB97M-V missed our pass mark (0.5 eV and 15%). On the 26 reactions by which the slabs' methods were checked, the mean absolute error was 0.72 eV (21% of the mean size) in ωB97M-V, 0.85 (25%) in ωB97M(2) and 0.32 (9.4%) in CCSD(T). On the 3 that burn ligands, the mean absolute error was 1.68 eV (2.7% of the mean size) in ωB97M-V, 1.68 (2.7%) in ωB97M(2) and 0.32 (2.1%) in CCSD(T) (on the 1 that gave a value). No scored case had Rh or Ir. The double hybrid ωB97M(2) can break down on Ni and Co complexes: it gives 4.0 eV for Ni(CO)4 → Ni + 4 CO, over twice CCSD(T)'s 1.9. No scored case had Co.", "enthalpy_at_25_°C_eV": {"CCSD(T)": -43.36, "ωB97M-V": -43.18, "ωB97M(2)": -42.7}}}, "doses": [{"dose": "NiCp2", "sum": "NiCp2(g) → Ni(s) + 2 CCHCCHC* + 3 H2(g)", "steps": [{"step": "NiCp2(g) → NiCp2*", "rev-vdW-DF2": [-1.74, 0.0, 3.8, 3.7, 3.7], "r²SCAN+rVV10": [-1.64, 0.0, 3.8, 3.7, 3.7], "optB88-vdW": [-1.64, 0.0, 3.8, 3.7, 3.7], "RPBE": [0.05, 0.05, -1.2, -1.0, -0.8]}, {"step": "NiCp2* → Ni(Cp)* + (Cp)*", "note": "Its top isn't a converged saddle, but is held where a learned potential's was.", "rev-vdW-DF2": [-1.81, 0.5, 7.1, 7.9, 8.4], "r²SCAN+rVV10": [-1.78, 0.47, 7.4, 8.1, 8.7], "optB88-vdW": [-1.85, 0.55, 6.5, 7.4, 8.0], "RPBE": [-1.52, 0.67, 5.3, 6.4, 7.2], "log10_prefactor": 12.2}, {"step": "Ni(Cp)* → Ni* + (Cp)*", "rev-vdW-DF2": [0.13, 0.41, 8.2, 8.8, 9.2], "r²SCAN+rVV10": [0.18, 0.49, 7.2, 8.0, 8.6], "optB88-vdW": [0.22, 0.5, 7.1, 7.9, 8.5], "RPBE": [0.79, 1.14, 0.3, 2.3, 3.7], "bonds_at_the_saddle": "Ni–C 2.63 Å", "log10_prefactor": 12.3}, {"step": "(Cp)* → CHCHCHCHCH*", "times": "2", "rev-vdW-DF2": [0.52, 0.9, 3.6, 5.2, 6.3], "r²SCAN+rVV10": [0.49, 0.91, 3.6, 5.1, 6.3], "optB88-vdW": [0.61, 0.97, 2.9, 4.6, 5.8], "RPBE": [0.7, 1.02, 2.4, 4.2, 5.4], "bonds_at_the_saddle": "C–C 2.04 Å", "log10_prefactor": 13.2}, {"step": "CHCHCHCHCH* → CHCHCCHCH* + H*", "times": "2", "rev-vdW-DF2": [-0.2, 0.35, 10.6, 11.0, 11.4], "r²SCAN+rVV10": [-0.29, 0.24, 11.8, 12.1, 12.2], "optB88-vdW": [-0.19, 0.39, 10.2, 10.7, 11.1], "RPBE": [-0.16, 0.39, 10.1, 10.7, 11.1], "bonds_at_the_saddle": "C–H 1.65 Å", "log10_prefactor": 14.1}, {"step": "CHCHCCHCH* → CHCHCCHC* + H*", "times": "2", "rev-vdW-DF2": [0.1, 0.72, 6.6, 7.8, 8.6], "r²SCAN+rVV10": [0.14, 0.75, 6.3, 7.5, 8.4], "optB88-vdW": [0.15, 0.77, 6.0, 7.3, 8.2], "RPBE": [0.17, 0.8, 5.7, 7.0, 7.9], "bonds_at_the_saddle": "C–H 1.79 Å", "log10_prefactor": 14.1}, {"step": "CHCHCCHC* → CCHCCHC* + H*", "times": "2", "rev-vdW-DF2": [0.12, 0.75, 6.4, 7.6, 8.4], "r²SCAN+rVV10": [0.19, 0.8, 5.8, 7.1, 8.0], "optB88-vdW": [0.17, 0.81, 5.8, 7.1, 8.0], "RPBE": [0.2, 0.84, 5.4, 6.8, 7.8], "bonds_at_the_saddle": "C–H 1.80 Å", "log10_prefactor": 14.2}, {"step": "2 H* → H2*, with no saddle by assumption", "times": "3", "note": "Many starts of H2* fell apart as they relaxed on the learned potential PET-MAD, so the simulation lets it split and rejoin with no saddle, beside any path that has one. DFT didn't test that.", "reaction_energy_eV": {"rev-vdW-DF2": 0.82, "r²SCAN+rVV10": 0.85, "optB88-vdW": 0.79, "RPBE": 0.76}}, {"step": "H2* → H2(g)", "times": "3", "rev-vdW-DF2": [0.26, 0.26, 11.8, 12.2, 12.4], "r²SCAN+rVV10": [0.35, 0.35, 10.9, 11.4, 11.7], "optB88-vdW": [0.2, 0.2, 12.5, 12.7, 12.9], "RPBE": [0.0, 0.0, 13.0, 13.1, 13.1], "log10_prefactor": 14.4}, {"step": "Ni* → Ni(s)", "reaction_energy_eV": {"rev-vdW-DF2": -1.17, "r²SCAN+rVV10": -1.26, "optB88-vdW": -1.11, "RPBE": -1.05}}]}, {"dose": "O2", "sum": "2 CCHCCHC* + 10 O2(g) → 10 CO2(g) + 2 H2(g)", "steps": [{"step": "CCHCCHC* → CCHC* + CHC*", "times": "2", "rev-vdW-DF2": [0.48, 1.47, -1.6, 1.1, 3.0], "r²SCAN+rVV10": [0.52, 1.54, -2.3, 0.5, 2.5], "optB88-vdW": [0.52, 1.48, -1.6, 1.1, 2.9], "RPBE": [0.51, 1.53, -2.2, 0.6, 2.6], "bonds_at_the_saddle": "C–C 2.15 Å", "log10_prefactor": 14.0}, {"step": "CCHC* → CHC* + C*", "times": "2", "rev-vdW-DF2": [0.23, 1.26, 0.3, 2.6, 4.2], "r²SCAN+rVV10": [0.21, 1.19, 1.1, 3.3, 4.8], "optB88-vdW": [0.25, 1.28, 0.1, 2.5, 4.1], "RPBE": [0.34, 1.33, -0.3, 2.1, 3.8], "bonds_at_the_saddle": "C–C 2.03 Å", "log10_prefactor": 13.8}, {"step": "O2(g) → O2*", "times": "10", "rev-vdW-DF2": [-1.67, 0.0, 5.2, 5.1, 5.1], "r²SCAN+rVV10": [-1.82, 0.0, 5.2, 5.1, 5.1], "optB88-vdW": [-1.73, 0.0, 5.2, 5.1, 5.1], "RPBE": [-0.91, 0.0, 5.2, 5.1, 5.1]}, {"step": "O2* → 2 O*, with no saddle by assumption", "times": "10", "note": "Many starts of O2* fell apart as they relaxed on the learned potential PET-MAD, so the simulation lets it split and rejoin with no saddle, beside any path that has one. DFT didn't test that.", "reaction_energy_eV": {"rev-vdW-DF2": -3.28, "r²SCAN+rVV10": -3.46, "optB88-vdW": -3.27, "RPBE": -3.09}}, {"step": "CHC* + O* → CHCO*", "times": "4", "rev-vdW-DF2": [0.09, 1.81, -5.9, -2.6, -0.2], "r²SCAN+rVV10": [0.19, 1.97, -7.6, -4.0, -1.4], "optB88-vdW": [0.12, 1.82, -6.0, -2.7, -0.3], "RPBE": [-0.1, 1.78, -5.6, -2.3, 0.0], "bonds_at_the_saddle": "C–O 1.85 Å", "log10_prefactor": 13.3}, {"step": "CHCO* → CO* + CH*", "times": "4", "rev-vdW-DF2": [-0.83, 0.31, 10.2, 10.8, 11.2], "r²SCAN+rVV10": [-0.58, 0.49, 8.3, 9.2, 9.8], "optB88-vdW": [-0.88, 0.3, 10.3, 10.9, 11.2], "RPBE": [-0.91, 0.24, 10.9, 11.4, 11.7], "bonds_at_the_saddle": "C–C 1.80 Å", "log10_prefactor": 13.5}, {"step": "CH* + O* → HCO*", "times": "4", "rev-vdW-DF2": [0.52, 1.46, -2.2, 0.5, 2.4], "r²SCAN+rVV10": [0.6, 1.5, -2.7, 0.2, 2.1], "optB88-vdW": [0.49, 1.47, -2.3, 0.4, 2.4], "RPBE": [0.38, 1.47, -2.3, 0.5, 2.4], "bonds_at_the_saddle": "C–O 1.78 Å", "log10_prefactor": 13.4}, {"step": "HCO* → CO* + H*", "times": "4", "rev-vdW-DF2": [-1.26, 0.21, 11.3, 11.7, 11.9], "r²SCAN+rVV10": [-1.22, 0.16, 11.8, 12.1, 12.2], "optB88-vdW": [-1.21, 0.25, 10.9, 11.3, 11.6], "RPBE": [-1.31, 0.22, 11.2, 11.6, 11.8], "bonds_at_the_saddle": "C–H 1.17 Å", "log10_prefactor": 13.5}, {"step": "C* + O* → CO*", "times": "2", "rev-vdW-DF2": [-1.17, 1.65, -4.0, -1.0, 1.2], "r²SCAN+rVV10": [-1.05, 1.74, -5.0, -1.8, 0.5], "optB88-vdW": [-1.19, 1.65, -4.0, -1.0, 1.2], "RPBE": [-1.51, 1.6, -3.4, -0.5, 1.6], "bonds_at_the_saddle": "C–O 1.83 Å", "log10_prefactor": 13.6}, {"step": "CO* + O* → CO2*", "times": "10", "rev-vdW-DF2": [1.13, 1.62, -3.8, -0.8, 1.4], "r²SCAN+rVV10": [1.22, 1.52, -2.7, 0.1, 2.1], "optB88-vdW": [1.07, 1.62, -3.7, -0.7, 1.4], "RPBE": [0.49, 1.59, -3.4, -0.5, 1.6], "bonds_at_the_saddle": "O–C 1.59 Å", "log10_prefactor": 13.5}, {"step": "CO2* → CO2(g)", "times": "10", "rev-vdW-DF2": [0.15, 0.15, 12.5, 12.6, 12.7], "r²SCAN+rVV10": [0.22, 0.22, 11.8, 12.0, 12.2], "optB88-vdW": [0.21, 0.21, 11.9, 12.1, 12.3], "RPBE": [-0.08, 0.0, 13.0, 13.1, 13.1], "log10_prefactor": 14.0}, {"step": "2 H* → H2*, with no saddle by assumption", "times": "2", "values": "as above"}, {"step": "H2* → H2(g)", "times": "2", "values": "as above"}]}]}, "competing_reactions": {"fastest_steps_of_each_reactant_and_ligand": {"NiCp2*": [{"step": "NiCp2* + O* → Ni(Cp)* + cyclo[CH(O)CHCHCHCH]*", "note": "Its top isn't a converged saddle, but is held where a learned potential's was.", "rev-vdW-DF2": [-0.73, 0.3, 9.1, 9.6, 10.0], "r²SCAN+rVV10": [-0.73, 0.3, 9.2, 9.7, 10.1], "optB88-vdW": [-0.79, 0.28, 9.3, 9.8, 10.2], "RPBE": [-0.46, 0.3, 9.1, 9.7, 10.1], "log10_prefactor": 12.3}, {"step": "NiCp2* → Ni(Cp)* + (Cp)*", "values": "as above"}, {"step": "NiCp2* → Ni(cyclo[CCHCHCHCH])(Cp)* + H*", "rev-vdW-DF2": [-1.88, 0.82, 5.7, 7.0, 7.9], "r²SCAN+rVV10": [-1.97, 0.91, 4.8, 6.2, 7.3], "optB88-vdW": [-1.82, 0.93, 4.6, 6.1, 7.1], "RPBE": [-1.21, 1.05, 3.4, 5.0, 6.2], "bonds_at_the_saddle": "C–H 1.69 Å", "log10_prefactor": 14.2}, {"step": "NiCp2* → NiCp2(g)", "rev-vdW-DF2": [1.74, 1.74, -1.2, 2.0, 4.2], "r²SCAN+rVV10": [1.64, 1.64, 0.0, 2.9, 4.9], "optB88-vdW": [1.64, 1.64, -0.1, 2.9, 4.9], "RPBE": [-0.05, 0.0, 13.0, 13.1, 13.1], "log10_prefactor": 17.3}], "O2*": [{"step": "O2* → 2 O*", "rev-vdW-DF2": [-3.28, 0.04, 12.4, 12.4, 12.5], "r²SCAN+rVV10": [-3.46, 0.01, 12.7, 12.7, 12.7], "optB88-vdW": [-3.27, 0.04, 12.3, 12.4, 12.4], "RPBE": [-3.09, 0.07, 12.0, 12.1, 12.2], "bonds_at_the_saddle": "O–O 1.51 Å", "log10_prefactor": 12.7}, {"step": "O2* → O2(g)", "rev-vdW-DF2": [1.67, 1.67, -0.8, 2.2, 4.2], "r²SCAN+rVV10": [1.82, 1.82, -2.5, 0.8, 3.1], "optB88-vdW": [1.73, 1.73, -1.4, 1.7, 3.8], "RPBE": [0.91, 0.91, 7.3, 8.9, 10.0], "log10_prefactor": 16.9}], "CH3OH*": [{"step": "CH3OH* → CH3OH(g)", "rev-vdW-DF2": [0.58, 0.58, 10.4, 11.3, 11.9], "r²SCAN+rVV10": [0.75, 0.75, 8.6, 9.8, 10.6], "optB88-vdW": [0.63, 0.63, 9.8, 10.8, 11.5], "RPBE": [0.0, 0.0, 13.0, 13.1, 13.1], "log10_prefactor": 16.4}, {"step": "CH3OH* → CH2OH* + H*", "rev-vdW-DF2": [0.05, 0.81, 5.7, 6.9, 7.7], "r²SCAN+rVV10": [0.02, 0.98, 3.8, 5.4, 6.5], "optB88-vdW": [0.19, 0.91, 4.6, 6.0, 7.0], "RPBE": [0.42, 0.93, 4.5, 5.9, 6.9], "bonds_at_the_saddle": "C–H 1.56 Å", "log10_prefactor": 14.0}, {"step": "CH3OH* → CH3O* + H*", "rev-vdW-DF2": [-0.59, 0.9, 5.5, 6.9, 7.8], "r²SCAN+rVV10": [-0.82, 0.88, 5.8, 7.1, 8.0], "optB88-vdW": [-0.56, 0.95, 5.0, 6.4, 7.4], "RPBE": [-0.31, 1.06, 3.8, 5.4, 6.6], "bonds_at_the_saddle": "O–H 1.31 Å", "log10_prefactor": 14.8}], "(Cp)*": [{"step": "(Cp)* → CHCHCHCHCH*", "values": "as above"}, {"step": "(Cp)* → cyclo[CCHCHCHCH]* + H*", "rev-vdW-DF2": [0.67, 1.19, 2.2, 4.2, 5.6], "r²SCAN+rVV10": [0.68, 1.25, 1.6, 3.7, 5.1], "optB88-vdW": [0.72, 1.24, 1.6, 3.7, 5.2], "RPBE": [0.74, 1.28, 1.2, 3.4, 4.9], "bonds_at_the_saddle": "C–H 1.89 Å", "log10_prefactor": 14.7}, {"step": "(Cp)* + O* → cyclo[CCHCHCHCH]* + OH*", "rev-vdW-DF2": [0.9, 1.54, -1.9, 0.7, 2.5], "r²SCAN+rVV10": [0.72, 1.34, 0.2, 2.5, 4.0], "optB88-vdW": [0.9, 1.58, -2.4, 0.3, 2.2], "RPBE": [0.92, 1.59, -2.5, 0.2, 2.2], "bonds_at_the_saddle": "C–H 1.52 Å, H–O 1.18 Å", "log10_prefactor": 14.2}]}, "the_precursor_alone": {"about": "One dose and purge of the precursor on the clean face at 400 °C, in rev-vdW-DF2's simulation.", "gases_given_off_less_taken_up_per_nm2": {"H2(g)": 4.8, "NiCp2(g)": -1.7, "C2H2(g)": 0.012}, "left_on_each_nm2": {"CCHCHC*": 1.9, "CCHCCHC*": 0.88, "CCHC*": 0.85, "CHCCHC*": 0.72}, "one_of_its_routes": "NiCp2(g) → Ni(s) + 2 CCHCCHC* + 3 H2(g)", "steps": [{"step": "NiCp2(g) → NiCp2*", "values": "as above"}, {"step": "NiCp2* → Ni(Cp)* + (Cp)*", "values": "as above"}, {"step": "Ni(Cp)* → Ni* + (Cp)*", "values": "as above"}, {"step": "(Cp)* → CHCHCHCHCH*", "times": "2", "values": "as above"}, {"step": "CHCHCHCHCH* → CHCHCCHCH* + H*", "times": "2", "values": "as above"}, {"step": "CHCHCCHCH* → CHCHCCHC* + H*", "times": "2", "values": "as above"}, {"step": "CHCHCCHC* → CCHCCHC* + H*", "times": "2", "values": "as above"}, {"step": "2 H* → H2*, with no saddle by assumption", "times": "3", "values": "as above"}, {"step": "H2* → H2(g)", "times": "3", "values": "as above"}, {"step": "Ni* → Ni(s)", "values": "as above"}]}, "by_thermodynamics": {"about": "Each reactant's most favourable overall reaction by itself or with the film, whatever its rate, among the calculated solids and this network's gases, by rev-vdW-DF2's free energy at 300 °C.", "NiCp2": {"reaction": "NiCp2(g) → Ni(s) + 15/2 C(s) + 5/2 CH4(g)", "electronic energy, and free energy at 200, 300 and 400 °C with each gas at 1 bar, in eV": {"rev-vdW-DF2": [-5.53, -6.18, -6.31, -6.42], "r²SCAN+rVV10": [-5.37, -6.02, -6.15, -6.26], "optB88-vdW": [-5.64, -6.3, -6.43, -6.54], "RPBE": [-4.35, -5.0, -5.13, -5.24]}, "agreement": "The functionals agree on the sign at 300 °C, where they differ by up to 1.30 eV, or 22% of its mean size."}, "O2": {"reaction": "2 Ni(s) + O2(g) → 2 NiO(s)", "electronic energy, and free energy at 200, 300 and 400 °C with each gas at 1 bar, in eV": {"rev-vdW-DF2": [-2.99, -2.14, -1.96, -1.79], "r²SCAN+rVV10": [-5.02, -4.16, -3.99, -3.82], "optB88-vdW": [-3.4, -2.54, -2.37, -2.2], "RPBE": [-2.08, -1.22, -1.05, -0.88]}, "agreement": "The functionals agree on the sign at 300 °C, where they differ by up to 2.94 eV, or 126% of its mean size."}, "CH3OH": {"reaction": "CH3OH(g) → 1/4 CO2(g) + 3/4 CH4(g) + 1/2 H2O(g)", "electronic energy, and free energy at 200, 300 and 400 °C with each gas at 1 bar, in eV": {"rev-vdW-DF2": [-0.68, -0.99, -1.04, -1.09], "r²SCAN+rVV10": [-0.7, -1.01, -1.06, -1.11], "optB88-vdW": [-0.68, -0.99, -1.04, -1.1], "RPBE": [-0.78, -1.09, -1.15, -1.2]}, "agreement": "The functionals agree on the sign at 300 °C, where they differ by up to 0.11 eV, or 10% of its mean size."}}, "decomposition_in_the_gas": {"method": "Single points in Gaussian bases in our DFT code, on PBE0-D3(BJ) structures, for the single steps that a search with the learned potential OrbMol-v2 found likeliest. Saddles have transition-state theory's rates, and bonds that break without one a ceiling, from rejoining at every collision. The rates are for 10 Pa of the vapour in 100 Pa of N2, and are forward ones alone, so less is lost where the products rejoin. Surfaces, chains and routes of several steps aren't counted, and can be far faster. Against 5 measured rates of silanes' and aluminium alkyls' eliminations at high pressure, the rates were off by a mean factor of 18.1 in ωB97M-V, 19.8 in PBE0-D3(BJ) and 86.0 in r²SCAN-D4. As free-energy barriers, in ωB97M-V, 8 differences between them of over 0.2 eV (0.68 on average) were 29% off, and 100% had the right sign. So ωB97M-V missed our pass mark (tenfold, with differences under 50% off and 85% right in sign). No transition metal's rate was checked, nor the slowing at low pressure. These rates aren't in the simulation.", "NiCp2": {"fastest_at_400_°C": "NiCp2 → NiCp + Cp", "doubts": ["Some of these results are doubtful; see the notes after them."], "log10 of a ceiling on the calculated channels' forward rate per second at 200, 300 and 400 °C": {"ωB97M-V": [-16.3, -10.0, -5.5], "PBE0-D3(BJ)": [-17.3, -10.8, -6.2], "r²SCAN-D4": [-20.6, -13.5, -8.5], "ωB97M(2)": [-19.8, -12.8, -7.9], "CCSD(T)": [-20.6, -13.5, -8.5]}, "notes_on_the_results": {"doubts": ["ωB97M-V's energy of NiCp2 → NiCp + Cp is 38 kJ/mol below CCSD(T)'s 390 (both electronic), so the main value is unsure."]}}, "O2": {"fastest_at_400_°C": "O2 → 2 O", "log10 of a ceiling on the calculated channels' forward rate per second at 200, 300 and 400 °C": {"ωB97M-V": [-48.3, -38.7, -32.0], "PBE0-D3(BJ)": [-49.1, -39.4, -32.5], "r²SCAN-D4": [-51.4, -41.2, -34.1], "ωB97M(2)": [-47.9, -38.4, -31.7], "CCSD(T)": [-45.8, -36.6, -30.2]}}, "CH3OH": {"fastest_at_400_°C": "CH3OH → CH3 + OH", "log10 of a ceiling on the calculated channels' forward rate per second at 200, 300 and 400 °C": {"ωB97M-V": [-27.2, -20.1, -15.0], "PBE0-D3(BJ)": [-26.3, -19.3, -14.4], "r²SCAN-D4": [-24.5, -17.9, -13.2], "ωB97M(2)": [-27.5, -20.3, -15.2], "CCSD(T)": [-26.8, -19.7, -14.8]}}}}, "simulated_growth": {"about": "Simulated every 25 °C. Growth is the metal's atoms a nm² in the last cycle, and counts from 0.15. It's unlimited, as in chemical vapour deposition, if it's over 30 or if a dose of the precursor by itself still deposits over a quarter as much after 200 to 1,900 s of it, on the shared steps, which lack any traps or routes that this cycle's add. That deposit may then still be changing, by tenfold or more. What one reactant deposits otherwise is named at about that share, and etching is a net loss of the metal. Such rates assume an endless supply of gas. Self-limited growth needn't be saturated, since the cycle may clear the residues that stop a reactant by itself. A window is where growth is self-limited, the metal's share of the deposit is within 9 at.% of the film's, the precursor doesn't go on depositing with its residues, and no foreign solid is named. One is named only if it's favoured at the end of every dose (in unlimited growth, of the precursor's), among the elements and the incomplete set of compounds, nearly all binary, that were calculated. The face also has to hold over one atom a nm² of each of its foreign elements, even if only in whole ligands, so a solid may be favoured within a window too. Of several, the one that gains most for each of its atoms is named, though another may be more stable. All four functionals put every checked deposition from a halide, a carbonyl or RuO4 too far uphill, by about half of its enthalpy's mean size, so a lack of growth, or etching, may be false even where they agree.", "doubt": "With no Hubbard U, rev-vdW-DF2 forms NiO from its elements with a static energy of -1.50 eV, 40% less in size than r²SCAN+rVV10's -2.51, so it may miss an oxide. The precursor's carbon has no sink in the model's main runs, so any that stays shuts the face, and limits the growth by assumption. A lack of deposition by the precursor alone, or a window's upper end, is therefore no sign that it's stable. In the other limit, if its carbon can also become graphite with no barrier, which may be too easy, the precursor alone first goes on depositing at 275 °C in rev-vdW-DF2. Only bare C atoms and chains become graphite, so any other fragments can jam the face, and delay that by over 100 K. NiO leaves as fast as its vapour pressure in the model allows at 550 to 650 °C in RPBE. That rate is an upper bound, and the pressure can be several powers of ten off, so any etching, onset or end of growth there is unsure. Near or below the simulated amounts of O*, DFT's layers rebuild the face or react, so their saturation is unsure, and a real face may go on reacting.", "rev-vdW-DF2": {"outcomes": {"50 °C": "self-limited growth, with solid C favoured", "75 °C": "self-limited growth", "100 to 200 °C": "no growth of Ni, with solid C favoured", "225 °C": "self-limited growth, with solid C favoured", "250 to 650 °C": "self-limited growth"}, "°C": [100, 150, 200, 250, 300, 350, 400], "Ni in a cycle": [0, 0, 0, 1.8, 1.8, 1.6, 1.5], "Ni from the precursor alone, with no sink for its carbon": [0, 0, 0, 0, 0, 0, 0], "Ni from the precursor alone, if its residues can form solids, and its carbon graphite, with no barrier": [0, 0, 0, 0, 2.0, 6.4, 100], "still_changing_in_the_last_cycle": "50 °C", "C left in broken ligands by its first dose": [15, 16, 16, 17, 17, 17, 17]}, "r²SCAN+rVV10": {"outcomes": {"50 °C": "no growth of Ni, with solid NiO favoured", "75 to 100 °C": "self-limited growth, with solid NiO favoured", "125 °C": "no growth of Ni, with solid NiO favoured", "150 °C": "no growth of Ni", "175 °C": "no growth of Ni, with solid NiO favoured", "200 to 250 °C": "self-limited growth, with solid C favoured", "275 to 425 °C": "self-limited growth", "450 to 650 °C": "no growth of Ni"}, "°C": [100, 150, 200, 250, 300, 350, 400], "Ni in a cycle": [0.24, 0.036, 0.38, 1.8, 1.7, 1.5, 0.86], "Ni from the precursor alone, with no sink for its carbon": [0.0055, 0, 0, 0, 0, 0, 0], "Ni from the precursor alone, if its residues can form solids, and its carbon graphite, with no barrier": [0.0056, 0, 0, 1.1, 3.1, 33, 460], "earlier_cycles_that_did_grow_where_the_last_doesn't,_if_ten_or_more": {"50 °C": 17}, "C left in broken ligands by its first dose": [13, 16, 17, 17, 17, 17, 17], "at_50_°C_where_the_cycles_give_no_growth": {"left_on_each_nm2": {"O*": 13, "NiO(Cp)*": 2.4, "H*": 0.48, "CCHC*": 0.23}}}, "optB88-vdW": {"outcomes": {"50 to 100 °C": "self-limited growth, with solid C favoured", "125 to 200 °C": "no growth of Ni, with solid C favoured", "225 °C": "self-limited growth, with solid C favoured", "250 to 650 °C": "self-limited growth"}, "°C": [100, 150, 200, 250, 300, 350, 400], "Ni in a cycle": [0.51, 0, 0.0056, 1.7, 1.7, 1.6, 1.6], "Ni from the precursor alone, with no sink for its carbon": [0, 0, 0, 0, 0, 0, 0], "Ni from the precursor alone, if its residues can form solids, and its carbon graphite, with no barrier": [0, 0, 0, 0, 1.9, 6.5, 92], "C left in broken ligands by its first dose": [14, 16, 16, 16, 16, 17, 17]}, "RPBE": {"outcomes": {"50 to 200 °C": "no growth of Ni, with solid NiO favoured", "225 to 575 °C": "no growth of Ni", "600 to 650 °C": "etching"}, "°C": [100, 150, 200, 250, 300, 350, 400], "Ni in a cycle": [0, 0, 0, 0, 0, 0, 0], "Ni from the precursor alone, with no sink for its carbon": [0, 0, 0, 0, 0, 0, 0], "Ni from the precursor alone, if its residues can form solids, and its carbon graphite, with no barrier": [0, 0, 0, 0, 0, 0, 0], "C left in broken ligands by its first dose": [0, 0, 0, 0, 0, 0, 0], "at_400_°C_where_the_cycles_give_no_growth": {"left_on_each_nm2": {"O*": 5.2}, "most_limiting_step": "NiCp2* + O* → Ni(Cp)* + cyclo[CH(O)CHCHCHCH]*, in the dose and purge of NiCp2. Its barrier on the bare face is 0.30 eV. Made ten times faster both ways, it raises the growth a few cycles later from 0.0015 to 0.015, the most of 48 tried that pile up no residue. Over the last 20 of 200 more cycles the mean growth is 0.015 with that haste, and 0.0015 without."}}, "rev-vdW-DF2, if every adsorbate crowds every other": {"50 °C": "no growth of Ni, with solid NiO favoured", "75 to 250 °C": "no growth of Ni, with solid C favoured", "275 to 375 °C": "self-limited growth, with solid C favoured", "400 to 650 °C": "self-limited growth"}}, "one_simulated_cycle": {"about": "Cycle 3 of rev-vdW-DF2's simulation at 325 °C, on each nm². Only the largest amounts are given.", "doses": [{"dose": "NiCp2", "gases_given_off_less_taken_up": {"H2(g)": 4.7, "NiCp2(g)": -1.7, "CO(g)": 0.81, "CpH(g)": 0.0086}, "left_after_its_purge": {"CHCCHC*": 1.6, "CCHCHC*": 1.1, "CCHCCHC*": 0.84, "CCHC*": 0.71}}, {"dose": "O2", "gases_given_off_less_taken_up": {"O2(g)": -24, "CO2(g)": 17, "H2O(g)": 3.5, "H2(g)": 0.34, "CO(g)": 0.021}, "left_after_its_purge": {"O*": 9.5}}, {"dose": "CH3OH", "gases_given_off_less_taken_up": {"H2(g)": 210, "CH3OH(g)": -110, "CO(g)": 97, "CO2(g)": 7.4, "HCHO(g)": 2.7, "H2O(g)": 1.9}, "left_after_its_purge": {"CO*": 0.48, "O*": 0.33, "C2*": 0.075}}]}, "simulated_window_up_to_400_°C": {"rev-vdW-DF2": "75 and 250 to 400 °C", "r²SCAN+rVV10": "275 to 400 °C", "optB88-vdW": "250 to 400 °C", "RPBE": "none", "agreement": "The functionals disagree on whether there is one.", "rev-vdW-DF2, if every adsorbate crowds every other": "400 °C", "what the precursor's own deposition leaves of each window if its carbon can also become graphite with no barrier": {"rev-vdW-DF2": "75 and 250 °C", "r²SCAN+rVV10": "none", "optB88-vdW": "250 °C"}, "caveat": "Within rev-vdW-DF2's window, a long dose of the precursor by itself favours solid C. It might go on decomposing on that solid, which the model can't show, so a real window may end far lower.", "solids_within_a_cycle": "At 325 °C rev-vdW-DF2 favours solid C after NiCp2, by 1.03 eV an atom; and NiO after O2, by 0.39 eV an atom; and C after CH3OH, by 0.59 eV an atom. The model keeps such atoms on top, for another dose to remove, so a real film may be less pure, or that solid.", "self-limited growth, without the window's other conditions": {"rev-vdW-DF2": "50 to 75 and 225 to 400 °C", "r²SCAN+rVV10": "75 to 100 and 200 to 400 °C", "optB88-vdW": "50 to 100 and 225 to 400 °C", "RPBE": "none"}}}